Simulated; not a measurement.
{"formula": "C12H7N3OS", "space_group": "Cc", "property": "Bader charges", "method": {"name": "r²SCAN+rVV10, with Bader's analysis of the density", "program": "our DFT code", "known_error": "In our tests on over 100 crystals, our DFT code's and VASP's mean charges of an element differed by 0.01 e in the median, and by about 0.3 e at most, in perchlorates, where our DFT code's match a calculation with all the electrons."}, "notes": ["Sites are numbered by element in the order of the structure's list, and are given only where an element's atoms differ by 0.05 e or more.", "A Bader charge is not an oxidation state: in a salt it's usually smaller, and in an alloy it also counts how the atoms share the space.", "Our own script averages the atoms' charges, and gives any maximum of the density on a bond between two like atoms of a non-metal or metalloid to those atoms.", "The remaining notes are on the crystal's structure and ground state.", "In a crystal of molecules, the gap in r²SCAN+rVV10 was typically 35 to 45% narrower than by G₀W₀ in our tests."], "values": {"mean_charges_e": {"C": 0.34, "H": 0.09, "O": -1.22, "N": -1.29, "S": 0.3}, "charges_of_unlike_sites_e": {"C1": -0.01, "C2": -0.02, "C3": -0.01, "C4": -0.01, "C5": 0.95, "C6": 0.3, "C7": 0.27, "C8": 0.95, "C9": 0.37, "C10": 1.52, "C11": -0.12, "C12": -0.05, "H1": 0.1, "H2": 0.08, "H3": 0.12, "H4": 0.14, "H5": 0.08, "H6": 0.08, "H7": 0.06, "N1": -1.27, "N2": -1.32, "N3": -1.27}, "mean_basin_volumes_Å3": {"C": 9.7, "H": 6.3, "O": 17.8, "N": 18.3, "S": 25.2}}, "structure": {"cell": {"a": 16.902, "b": 9.311, "c": 6.882, "beta": 103.66}, "sites": [["C", "4a", 0, 0.0442, 0], ["C", "4a", 0.0066, 0.2859, 0.1302], ["C", "4a", 0.0809, 0.0523, 0.9901], ["C", "4a", 0.0875, 0.2957, 0.1207], ["C", "4a", 0.0993, 0.3134, 0.6675], ["C", "4a", 0.1231, 0.1788, 0.0498], ["C", "4a", 0.1851, 0.3024, 0.714], ["C", "4a", 0.2242, 0.3615, 0.5722], ["C", "4a", 0.2337, 0.2437, 0.8868], ["C", "4a", 0.2669, 0.1291, 0.1978], ["C", "4a", 0.3496, 0.1413, 0.1554], ["C", "4a", 0.463, 0.3396, 0.5697], ["H", "4a", 0.1113, 0.0364, 0.4358], ["H", "4a", 0.1228, 0.3919, 0.1669], ["H", "4a", 0.3731, 0.0335, 0.1419], ["H", "4a", 0.3915, 0.1983, 0.2751], ["H", "4a", 0.3998, 0.3482, 0.5767], ["H", "4a", 0.4661, 0.4464, 0.9555], ["H", "4a", 0.4785, 0.1237, 0.687], ["O", "4a", 0.252, 0.0753, 0.3449], ["N", "4a", 0.0293, 0.3281, 0.6146], ["N", "4a", 0.2071, 0.1874, 0.0424], ["N", "4a", 0.2565, 0.41, 0.4562], ["S", "4a", 0.3385, 0.2364, 0.9227]], "relaxed_in": "r²SCAN+rVV10", "starting_structure": "a measured one from the Crystallography Open Database"}, "ground_state": {"method": "r²SCAN+rVV10", "program": "our DFT code", "energy_above_hull_meV_per_atom": 303, "magnetic_order": "none"}, "run_times": {"this_property": ["Our DFT code, r²SCAN+rVV10 single point with Bader charges (48 atoms, 75 k-points): 26 s on 16 vCPUs (AMD EPYC)."]}}